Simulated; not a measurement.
{"formula": "BaAs2S4", "space_group": "Cc", "property": "spin–orbit splittings at the band edges", "method": {"name": "r²SCAN with spin–orbit coupling", "program": "dft", "known_error": "In our tests on 11 semiconductors with no atom heavier than tellurium, r²SCAN's split-off energies were typically 5% under the measured ones (in Carrier and Wei, arXiv:cond-mat/0403409), while its gaps are usually too narrow, and its spin splittings have had only one test against measurement (Sakano et al., arXiv:1205.3005)."}, "notes": ["The bands, and so the gap, were made self-consistent with spin–orbit coupling, with no atom moved.", "Coordinates of k are in the reciprocal axes of the conventional cell.", "The remaining notes are on the crystal's structure and ground state.", "The gap in r²SCAN+rVV10 is typically 20 to 30% too narrow, by our tests."], "values": {"r²SCAN_gap_without_the_coupling_eV": 2.22, "r²SCAN_gap_with_the_coupling_eV": 2.21, "valence_top_at": "Γ", "conduction_bottom_at": "near k = (1, 0.02, 0)", "valence_spin_splitting_meV": 0, "valence_spin_splitting_coefficient_α_eV_Å": 0.07, "conduction_spin_splitting_meV": 3, "conduction_spin_splitting_coefficient_α_eV_Å": 0.11}, "structure": {"cell": {"a": 9.706, "b": 8.267, "c": 10.197, "beta": 112.92}, "sites": [["Ba", "4a", 0, 0.1268, 0], ["As", "4a", 0.0673, 0.4529, 0.7644], ["As", "4a", 0.3355, 0.1572, 0.8819], ["S", "4a", 0.0908, 0.1808, 0.7211], ["S", "4a", 0.2044, 0.4471, 0.9933], ["S", "4a", 0.3328, 0.0936, 0.2663], ["S", "4a", 0.4635, 0.3152, 0.8005]], "relaxed_in": "r²SCAN+rVV10", "starting_structure": "a calculated one from the Alexandria database"}, "ground_state": {"method": "r²SCAN+rVV10", "program": "dft", "energy_above_hull_meV_per_atom": 58, "magnetic_order": "none"}, "notes_on_the_results": {"notes": ["Without the coupling, neither edge is a threefold level that lies clear of the other bands, so no split-off energy is given.", "Spins at the valence edge: the band's two branches lie within 1 meV of each other. Near Γ they part by 2αk, with a linear coefficient α of 0.07 eV Å along [0 1 0], under 0.05 along [1 0 2], and next to nothing at right angles to both. The spins keep mostly to one axis, along [2 0 3]. Their component along it makes up 92% of their squared length, with each direction of k weighted by its splitting squared. Rashba's pattern makes up 77% of the spins' squared length, with the same weights.", "Spins at the conduction edge: the band's two branches lie 3.4 meV apart. The edge lies 0.016 Å⁻¹ from the zone-boundary point k = (1, 0, 0), where time reversal makes them meet, and 1.1 meV lower than the band there. Near that point they part by 2αk, with a linear coefficient α of 0.11 eV Å along [0 1 0], 0.08 roughly along [3 0 2], and next to nothing at right angles to both. The spins mix Rashba's pattern with Dresselhaus's. Their component along any one axis makes up at most 64% of their squared length, with each direction of k weighted by its splitting squared. Rashba's pattern makes up 35% of the spins' squared length, with the same weights.", "The remaining notes are on the crystal's structure and ground state.", "The crystal lies 58 meV per atom above another structure of this formula, one built by analogy with a form of BaSb₂S₄, in space group P2_1/c."]}, "run_times": {"this_property": ["r²SCAN single point (14 atoms, 30 k-points): 11 s on 4 vCPUs (AMD EPYC).", "r²SCAN single point (14 atoms, 120 k-points): 12 s on 16 vCPUs (AMD EPYC).", "r²SCAN single point with band energies, 2 runs (14 atoms, 30 k-points): 11 s (bands at 34 k-points) and 18 s (bands at 72 k-points) on 16 vCPUs (AMD EPYC).", "r²SCAN+SOC single point with band energies (14 atoms, 30 k-points, with a search for the band edges over many further k-points): 67 s on 16 vCPUs (AMD EPYC).", "Together these used 30 vCPU-minutes."]}}